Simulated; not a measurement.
{"formula": "Cs4Sr3F10", "space_group": "I4/mmm", "property": "relaxed structure and formation energy", "method": {"name": "r²SCAN", "program": "dft", "known_error": "On oxides and halides in our tests, it missed measured formation enthalpies by 0.07 eV per atom and volumes by 1% on average. Its competing phases and elements may have used any of our builds. Put on one zero, their energies agreed within 0.13 meV per atom in nine of ten, but about one magnetic run in fifty ended in another state."}, "notes": ["A learned potential took the relaxation's first steps, and DFT finished it. No distortion of lower symmetry was looked for, except any that an order of spins or orbitals brings, so the crystal may be unstable against one.", "The hull is built from a list of measured and predicted phases of these elements, in the same method. Most of those were relaxed by a learned potential and then loosely by DFT, which in a few left the potential's cell as it was.", "A label such as Cs1 counts that element's sites, in the structure's order.", "The formation energy is relative to bcc Cs, fcc Sr (ferromagnetic in r²SCAN, unlike the real metal; the moments lower that metal by about 8 meV per Sr atom) and F₂ molecules.", "Our list of phases has no other structure of this formula, so none was compared.", "The gap of a halide in r²SCAN is typically 25 to 35% too narrow, by our tests."], "values": {"formation_energy_eV_per_atom": -3.571, "energy_above_hull_meV_per_atom": 18, "cohesive_energy_eV_per_atom": 4.57, "band_gap_eV": 6.74, "gap_is_direct": false, "least_direct_gap_eV": 6.76, "density_g_per_cm3": 4.26, "volume_Å3_per_atom": 22.55, "magnetic_order": "none", "dimensions_of_bonding": 3, "is_polar": false, "nearest_neighbours_Å": {"Sr–F": 2.38, "Cs–F": 2.86}, "neighbours": {"Cs1": "9 F (1 at 2.86, 4 at 3.24 and 4 at 3.37 Å)", "Cs2": "12 F (4 at 3.35 and 8 at 3.36 Å) [CsF₁₂ cuboctahedron]", "Sr1 and Sr2": "6 F at 2.38 to 2.39 Å [SrF₆ octahedron]", "F1, F2 and F4": "2 Sr at 2.38 to 2.39 Å (178 to 180° apart) and 4 Cs at 3.24 to 3.36 Å", "F3": "1 Sr at 2.39 Å and 5 Cs (1 at 2.86 and 4 at 3.37 Å)"}, "shortest_distances_of_other_pairs_Å": {"Cs–Sr": 3.99}, "lowest_mixture_of_other_formulas": [{"formula": "SrF2", "space_group": "Fm-3m", "share_of_atoms": 0.529, "formation_energy_eV_per_atom": -4.24, "structure_is_from": "the Materials Project"}, {"formula": "CsF", "space_group": "Fm-3m", "share_of_atoms": 0.471, "formation_energy_eV_per_atom": -2.856, "structure_is_from": "the Materials Project"}], "energy_above_that_mixture_meV_per_atom": 18}, "structure": {"cell": {"a": 4.755, "c": 33.904}, "sites": [["Cs", "4e", 0, 0, 0.2955], ["Cs", "4e", 0, 0, 0.4304], ["Sr", "2a", 0, 0, 0], ["Sr", "4e", 0, 0, 0.1409], ["F", "4c", 0, 0.5, 0], ["F", "4e", 0, 0, 0.0703], ["F", "4e", 0, 0, 0.2113], ["F", "8g", 0, 0.5, 0.1395]], "relaxed_in": "r²SCAN", "before_relaxation": {"source": "a calculated one from the Alexandria database", "space_group": "I4/mmm", "cell": {"a": 4.818, "c": 34.322}, "sites": [["Cs", "4e", 0, 0, 0.296], ["Cs", "4e", 0, 0, 0.4316], ["Sr", "2a", 0, 0, 0], ["Sr", "4e", 0, 0, 0.1405], ["F", "4c", 0, 0.5, 0], ["F", "4e", 0, 0, 0.0704], ["F", "4e", 0, 0, 0.2115], ["F", "8g", 0, 0.5, 0.1413]]}}, "notes_on_the_results": {"notes": ["Through its 6 F, Sr1 shares corners with 6 Sr (Sr–F–Sr 180°). Through its 6 F, Sr2 shares corners with 5 Sr (Sr–F–Sr 178 to 180°). That count leaves out Cs.", "The relaxed crystal is itself among the listed phases, one from Alexandria.", "No moments survive from a start with parallel spins.", "The band gap is indirect, from the zone-boundary point k = (0.5, 0, 0.5) to Γ. The least direct gap lies at Γ. Here k is in the reciprocal axes of the conventional cell."]}, "run_times": {"relaxation_and_ground_state": ["The learned potential PET-MAD, first guess at the structure, which DFT may not use (17 atoms): 13 s on 4 vCPUs (Intel Xeon).", "r²SCAN single point, 2 runs (17 atoms): 14 s (25 k-points, spin-polarised) and 40 s (128 k-points) on 4 vCPUs (Intel Xeon).", "r²SCAN relaxation (17 atoms, 25 k-points, 4 steps): 29 s on 4 vCPUs (Intel Xeon).", "r²SCAN single point with band energies, 2 runs (17 atoms, 25 k-points): 8 s (bands at 10 k-points) and 21 s (bands at 32 k-points) on 4 vCPUs.", "Together these used 8.3 vCPU-minutes."]}}